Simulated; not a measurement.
{"formula": "Li3Pt2In3", "space_group": "R3m", "property": "relaxed structure and formation energy", "method": {"name": "r²SCAN", "program": "our DFT code", "known_error": "On alloys and other crystals with few anions or none in our tests, it missed measured formation enthalpies by 0.05 eV per atom and volumes by 1.5% on average. Its competing phases and elements may have used any of our builds. Put on one zero, their energies agreed within 0.13 meV per atom in nine of ten, but about one magnetic run in fifty ended in another state."}, "notes": ["A learned potential took the relaxation's first steps, and DFT finished it. No distortion of lower symmetry was looked for, except any that an order of spins or orbitals brings, so the crystal may be unstable against one.", "The values with spin–orbit coupling rest on a further run, with no atom moved. All the others leave it out. In our tests on six compounds, our DFT code and VASP differed by 0.01 eV per atom on average in the coupling's effect on the formation energy.", "The hull is built from a list of measured and predicted phases of these elements, in the same method. Most of those were relaxed by a learned potential and then loosely by DFT, which in a few left the potential's cell as it was.", "In our tests the cohesive energies of 22 transition metals missed by 0.4 eV per atom on average, and a compound carries its elements' errors in proportion.", "The states at the Fermi level are averaged over about 0.1 eV.", "A label such as Li1 counts that element's sites, in the structure's order.", "The formation energy is relative to bcc Li, fcc Pt and tetragonal In.", "Our list of phases has no other structure of this formula, so none was compared."], "values": {"formation_energy_eV_per_atom": -0.64, "energy_above_hull_meV_per_atom": 0, "cohesive_energy_eV_per_atom": 3.55, "band_gap_eV": 0.0, "states_at_fermi_level_per_eV_per_atom": 0.3, "unenhanced_sommerfeld_coefficient_mJ_per_K2_per_mol_of_atoms": 0.72, "density_g_per_cm3": 9.34, "volume_Å3_per_atom": 16.8, "magnetic_order": "none", "formation_energy_with_spin_orbit_eV_per_atom": -0.624, "band_gap_with_spin_orbit_eV": 0.0, "states_at_fermi_level_with_spin_orbit_per_eV_per_atom": 0.3, "dimensions_of_bonding": 3, "is_polar": true, "nearest_neighbours_Å": {"Li–In": 2.67, "Pt–In": 2.74, "Li–Li": 2.76}, "neighbours": {"Li1": "1 Li at 2.76 Å, 7 In (3 at 2.81, 3 at 2.83 and 1 at 2.96 Å) and 6 Pt (3 at 3.16 and 3 at 3.24 Å)", "Li2": "4 Li (1 at 2.76 and 3 at 2.78 Å), 4 Pt (1 at 2.80 and 3 at 2.83 Å) and 6 In (3 at 3.15 and 3 at 3.19 Å)", "Li3": "5 In (1 at 2.67, 3 at 2.77 and 1 at 2.79 Å), 3 Li at 2.78 Å and 6 Pt (3 at 3.24 and 3 at 3.26 Å)", "Pt1": "7 In (3 at 2.77 and 4 at 2.85 Å) and 7 Li (1 at 2.80, 3 at 3.24 and 3 at 3.26 Å)", "Pt2": "5 In (1 at 2.74, 3 at 2.75 and 1 at 2.77 Å) and 9 Li (3 at 2.83, 3 at 3.16 and 3 at 3.24 Å)", "In1": "7 Li (1 at 2.67, 3 at 2.81 and 3 at 3.19 Å) and 4 Pt (3 at 2.75 and 1 at 2.85 Å)", "In2": "4 Pt at 2.77 Å, 4 Li (1 at 2.79 and 3 at 2.83 Å) and 6 In (3 at 3.27 and 3 at 3.30 Å)", "In3": "4 Pt (1 at 2.74 and 3 at 2.85 Å), 7 Li (3 at 2.77, 1 at 2.96 and 3 at 3.15 Å) and 3 In at 3.27 Å"}, "lowest_mixture_of_other_formulas": [{"formula": "Li2PtIn", "space_group": "F-43m", "share_of_atoms": 0.5, "formation_energy_eV_per_atom": -0.631, "structure_is_from": "the Materials Project"}, {"formula": "LiPt2In4", "space_group": "R-3m", "share_of_atoms": 0.292, "formation_energy_eV_per_atom": -0.623, "structure_is_by_analogy": true}, {"formula": "Li2PtIn2", "space_group": "R-3m", "share_of_atoms": 0.208, "formation_energy_eV_per_atom": -0.599, "structure_is_from": "OQMD"}], "energy_above_that_mixture_meV_per_atom": -18}, "structure": {"cell": {"a": 4.565, "c": 22.337}, "sites": [["Li", "3a", 0, 0, 0], ["Li", "3a", 0, 0, 0.1238], ["Li", "3a", 0, 0, 0.4961], ["Pt", "3a", 0, 0, 0.249], ["Pt", "3a", 0, 0, 0.7448], ["In", "3a", 0, 0, 0.3767], ["In", "3a", 0, 0, 0.6209], ["In", "3a", 0, 0, 0.8676]], "relaxed_in": "r²SCAN", "before_relaxation": {"source": "a calculated one from the Alexandria database", "space_group": "R3m", "cell": {"a": 4.596, "c": 22.575}, "sites": [["Li", "3a", 0, 0, 0], ["Li", "3a", 0, 0, 0.124], ["Li", "3a", 0, 0, 0.4967], ["Pt", "3a", 0, 0, 0.2489], ["Pt", "3a", 0, 0, 0.7457], ["In", "3a", 0, 0, 0.3767], ["In", "3a", 0, 0, 0.6218], ["In", "3a", 0, 0, 0.8678]]}}, "notes_on_the_results": {"notes": ["The relaxed crystal is itself among the listed phases, one from Alexandria.", "No moments survive from a start with parallel spins."]}, "run_times": {"relaxation_and_ground_state": ["The learned potential PET-MAD, first guess at the structure, which DFT may not use (8 atoms): 10 s on 4 vCPUs (Intel Xeon).", "Our DFT code, r²SCAN single point, 4 runs (8 atoms): from 10 s (64 k-points, spin-polarised) to 21 s (256 k-points, spin-polarised, light settings) on 4 vCPUs (Intel Xeon), summing to 61 s.", "Our DFT code, r²SCAN relaxation (8 atoms, 256 k-points, 4 steps): 24 s on 4 vCPUs (Intel Xeon).", "Our DFT code, r²SCAN relaxation (8 atoms, 864 k-points, 4 steps): 16 s on 16 vCPUs (Intel Xeon).", "Our DFT code, r²SCAN single point with band energies (8 atoms, 392 k-points, bands at 180 k-points): 16 s on 16 vCPUs (Intel Xeon).", "Our DFT code, r²SCAN single point with density of states (8 atoms, 196 k-points, 1,568-point k-mesh for the density of states): 21 s on 4 vCPUs (Intel Xeon).", "Our DFT code, r²SCAN+SOC single point with density of states (8 atoms, 196 k-points, 1,568-point k-mesh for the density of states): 72 s on 16 vCPUs (Intel Xeon).", "Together these used 35 vCPU-minutes."]}}